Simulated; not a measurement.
{"material": "amorphous Zr₆₃Ta₃₁P₆", "family": "amorphous metals", "design": {"base": "Zr", "second": "P", "second_percent": 6, "third": "Ta", "third_percent": 31, "fourth": null, "fourth_percent": 0}, "nominal_atomic_percent": {"P": 6.0, "Ta": 31.0, "Zr": 63.0}, "method": "One cell of this glass, which learned potentials quenched from the melt and DFT then relaxed. One cell's values scatter about the glass's. So fast a quench leaves more disorder than a real glass has, and the composition may really crystallise or unmix. VASP then calculated the cells in r²SCAN at one k-point, without spin. A cell counts as relaxed if no force is over 0.15 eV/Å. For the moduli, our DFT code relaxed the atoms of this cell further, to a tolerance of 0.01 eV/Å, in r²SCAN at one k-point, at VASP's volume and with spin treated as in VASP. No atom moved by more than 0.09 Å. Our DFT code then relaxed the atoms again under each of six strains, at ±1%. A cell gives no moduli if an atom then moves by over 0.15 Å. One k-point is coarse for a metal, so a finer mesh could move the moduli either way. The moduli are Voigt's averages, an upper bound. Neighbours are counted within the mean of their solid-angle shells (but within 0.4 Å of the sum of their covalent radii for a pair of B or P with B, Si, P or Ge), and their means are over the atoms. The mean bond length averages each kind of bond's median. The formation energy is from the elements' crystals and molecules, whose runs had their own cutoff and k-meshes, with no correction.", "check_against_measurements": {"summary": "Against measurements on amorphous metals, this method's mean error, and its root-mean-square error in a change, were: density 3% high and 9% (31 cases); Young's modulus 9% low and 17% (58 cases, and 2 with no value). Over amorphous materials of all sorts, they were 1% high and 2% for 50 bond lengths, and 1% high and 13% for 53 coordination numbers. No formation energy or thermal conductivity was compared. Magnetisations were compared almost only for alloys rich in Fe, Co and Ni. The spins start parallel, so a dilute alloy can keep a moment here and really be no ferromagnet, as Co₄₅Y₅₅ did, with 0.12 T. Moduli for which DFT relaxed the atoms under strain, as here, weren't compared with measurements. In those that were, a learned potential proposed how the atoms shift, which relaxes them less fully, and so gives stiffer values. So this record's method is probably further below measured moduli, on average, than that comparison shows.", "properties": {"density": {"bar": "missed, with an error in a change of 9%, against a bar of 5.5% and 80% for predicting no change", "least_change_taken_as_resolved": "10%"}, "Young's modulus": {"bar": "unchecked", "least_change_taken_as_resolved": "22%"}}}, "atoms_in_the_cell": {"P": 6, "Ta": 30, "Zr": 61}, "density_g_per_cm3": 9.078, "youngs_modulus_gpa": 82.813, "mean_coordination": 12.227, "mean_bond_length_angstrom": 3.103, "formation_energy_ev_per_atom": -0.019, "bulk_modulus_gpa": 114.705, "shear_modulus_gpa": 30.012, "failures": [], "structure_from_the_learned_potential": {"cubic_cell_side_angstrom": 12.719, "positions_angstrom": {"P": [[7.846, 9.567, 1.716], [9.002, 1.65, 12.691], [5.535, 3.767, 11.896], [8.151, 6.97, 6.565], [4.949, 0.724, 3.64], [0.22, 9.535, 9.695]], "Ta": [[2.838, 1.016, 9.297], [12.484, 3.735, 6.511], [3.754, 9.22, 2.675], [2.119, 5.85, 6.199], [6.337, 8.304, 3.303], [2.875, 11.511, 0.605], [0.334, 2.613, 9.261], [4.669, 4.518, 6.086], [2.917, 11.701, 3.394], [8.747, 7.329, 0.749], [4.431, 8.413, 10.288], [10.7, 12.022, 6.522], [10.436, 12.399, 3.613], [12.609, 10.123, 7.206], [5.34, 3.295, 3.68], [1.55, 7.516, 10.754], [0.85, 5.45, 8.681], [1.589, 6.369, 0.805], [11.717, 7.411, 9.097], [5.574, 0.057, 9.019], [10.279, 1.871, 2.145], [7.985, 2.044, 8.229], [0.241, 1.015, 6.955], [2.973, 8.817, 12.709], [7.265, 3.1, 5.886], [6.948, 8.987, 5.987], [10.045, 2.04, 5.752], [6.661, 5.871, 4.879], [10.539, 1.261, 8.619], [9.617, 5.885, 11.251]], "Zr": [[0.309, 3.48, 1.304], [11.58, 4.756, 3.846], [1.9, 9.344, 5.207], [5.639, 11.458, 1.875], [0.923, 9.538, 2.115], [4.189, 6.284, 2.775], [5.779, 7.231, 7.849], [6.679, 2.118, 1.212], [2.54, 3.169, 7.457], [10.669, 12.209, 12.11], [4.316, 7.768, 5.419], [7.132, 9.947, 9.128], [9.147, 7.252, 3.895], [2.637, 10.829, 10.155], [1.196, 6.976, 3.605], [1.328, 1.008, 11.862], [12.525, 1.947, 4.058], [11.558, 9.268, 4.362], [0.358, 11.795, 4.752], [10.598, 4.364, 8.902], [2.12, 8.283, 8.034], [7.587, 0.798, 4.029], [2.16, 4.152, 3.899], [4.689, 10.154, 7.811], [0.109, 12.674, 1.71], [3.692, 5.756, 8.878], [3.024, 1.392, 1.86], [0.412, 10.542, 12.143], [10.303, 10.51, 9.324], [2.535, 3.655, 10.912], [8.434, 9.74, 11.799], [12.713, 12.294, 9.451], [8.474, 12.173, 1.347], [5.839, 8.362, 0.398], [8.035, 0.113, 10.607], [8.429, 10.493, 4.129], [7.808, 12.114, 6.982], [6.633, 5.315, 1.325], [2.578, 11.887, 6.947], [7.975, 3.323, 10.929], [5.227, 11.023, 4.921], [5.173, 1.266, 6.415], [2.648, 1.467, 4.947], [4.007, 6.112, 12.034], [7.407, 4.906, 8.169], [5.448, 11.009, 11.402], [9.803, 9.104, 6.695], [4.541, 1.141, 11.713], [8.466, 3.877, 3.485], [11.157, 2.426, 11.424], [11.532, 6.848, 1.601], [5.296, 3.04, 9.174], [9.685, 4.292, 0.801], [8.904, 7.554, 9.064], [3.722, 3.884, 1.153], [12.182, 6.97, 6.31], [11.22, 8.289, 11.677], [9.655, 4.975, 6.15], [10.513, 9.888, 1.603], [12.466, 5.191, 11.459], [6.727, 6.285, 10.904]]}}, "structure_relaxed_by_dft": {"cubic_cell_side_angstrom": 12.693, "positions_angstrom": {"P": [[7.898, 9.42, 1.798], [8.989, 1.619, 0.004], [5.483, 3.734, 11.882], [8.134, 6.998, 6.576], [5.064, 0.765, 3.575], [0.213, 9.495, 9.681]], "Ta": [[2.964, 0.881, 9.346], [12.506, 3.711, 6.409], [3.726, 9.293, 2.657], [2.091, 5.798, 6.089], [6.217, 8.348, 3.317], [2.899, 11.517, 0.55], [0.456, 2.614, 9.252], [4.56, 4.469, 6.047], [2.871, 11.763, 3.367], [8.748, 7.215, 0.648], [4.429, 8.362, 10.25], [10.586, 12.1, 6.478], [10.509, 12.308, 3.477], [12.57, 10.144, 7.237], [5.292, 3.35, 3.67], [1.59, 7.503, 10.71], [0.698, 5.431, 8.507], [1.519, 6.462, 0.801], [11.624, 7.402, 9.089], [5.688, 0.1, 9.001], [10.075, 1.922, 2.383], [7.971, 1.937, 7.943], [0.229, 1.032, 6.974], [2.925, 8.873, 12.685], [7.177, 3.325, 5.878], [6.893, 8.993, 6.017], [10.044, 2.158, 5.596], [6.578, 5.96, 4.85], [10.526, 1.276, 8.572], [9.66, 5.785, 11.152]], "Zr": [[0.267, 3.503, 1.256], [11.505, 4.564, 3.835], [1.838, 9.382, 5.191], [5.663, 11.388, 1.901], [0.832, 9.587, 2.095], [4.094, 6.352, 2.762], [5.71, 7.013, 7.81], [6.65, 2.096, 1.285], [2.579, 3.067, 7.474], [10.674, 12.154, 12.3], [4.242, 7.826, 5.422], [7.053, 9.821, 9.21], [9.052, 7.404, 3.812], [2.623, 10.701, 10.113], [1.145, 7.035, 3.591], [1.349, 1.05, 11.852], [12.635, 1.873, 3.978], [11.481, 9.254, 4.408], [0.262, 11.781, 4.818], [10.608, 4.288, 8.881], [2.068, 8.242, 7.969], [7.646, 0.877, 4.188], [2.05, 4.174, 3.787], [4.711, 10.144, 7.778], [0.288, 12.691, 1.734], [3.445, 5.704, 8.892], [3.122, 1.425, 1.815], [0.405, 10.585, 12.104], [10.273, 10.478, 9.353], [2.655, 3.617, 10.969], [8.44, 9.712, 11.821], [12.651, 12.298, 9.488], [8.435, 12.098, 1.381], [5.869, 8.33, 0.337], [8.174, 0.012, 10.553], [8.406, 10.532, 4.174], [7.748, 11.818, 7.07], [6.576, 5.294, 1.303], [2.534, 11.895, 6.909], [7.929, 3.121, 10.821], [5.181, 11.029, 4.902], [5.16, 1.223, 6.432], [2.819, 1.616, 4.859], [4.016, 6.124, 12.029], [7.626, 4.849, 8.248], [5.444, 11.028, 11.4], [9.788, 9.137, 6.716], [4.657, 1.149, 11.695], [8.357, 3.98, 3.461], [11.162, 2.384, 11.377], [11.429, 6.702, 1.676], [5.309, 3.16, 9.084], [9.612, 4.23, 0.737], [8.835, 7.58, 9.153], [3.665, 3.926, 1.165], [12.204, 7.047, 6.218], [11.347, 8.194, 11.782], [9.746, 5.108, 6.138], [10.469, 9.728, 1.646], [12.558, 5.174, 11.402], [6.697, 6.078, 10.831]]}}, "run_times": ["tight r²SCAN relaxation in our DFT code, 6 runs (97 to 103 atoms): 42 to 262 s each on 16 vCPUs (AMD EPYC, Intel Xeon).", "r²SCAN relaxations in our DFT code at a strain of each sign, 25 runs (97 to 103 atoms): 79 to 301 s each on 16 vCPUs (AMD EPYC, Intel Xeon)."]}